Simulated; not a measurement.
{"formula": "K3Sc3ZrS8", "space_group": "R-3m", "property": "orbital make-up of the electronic states", "method": {"name": "r²SCAN, with Löwdin's projections of the states", "program": "our DFT code", "known_error": "In our tests on 61 crystals, our DFT code and VASP agreed within 0.05 eV on a centre and 1 point on a share nine times in ten, but another choice of orbitals often changes a share by 10 to 60% of itself, and typically moves a centre by 0.1 eV, or by 0.3 for an early metal's d and 0.7 for a metal's p."}, "notes": ["Our DFT code projects the states on free atoms' orbitals, made orthogonal by Löwdin's method, and our own script averages over energy, so counts and shares are approximate.", "A shell's centre is the mean energy of the middle 80% of its filled states, over all its element's atoms, and its marks are the means around their 10% and 90% points. Its count includes its share of the bonds, so a formally empty shell has one too.", "Energies are from the valence-band top, and states are counted down to −17 eV. A shell may have gaps between its marks, so its centre is a mean and needn't be a level. Weight in a distant band can pull a mark far out, and the centre too.", "The shares of the highest filled and the lowest empty state are means over any states that are degenerate with them. Those within 0.3 eV can differ, since a flatter band nearby can outweigh that state.", "The rest of the states lies in shells that aren't named, such as most elements' outer s, or in no orbital, as between the atoms. Most metals' empty p shells aren't projected on, so their neighbours' counts and shares take in part of that weight.", "The d shell of Sc is wide enough to take in part of the neighbours' states, so its weight in the filled states can be too high.", "The remaining notes are on the crystal's structure and ground state.", "The gap in r²SCAN is typically 20 to 30% too narrow, by our tests."], "values": {"filled_shells": {"K 3p": {"electrons_per_atom": 6.0, "centre_eV": -13.25, "lower_mark_eV": -13.5, "upper_mark_eV": -12.9}, "Sc 3d": {"electrons_per_atom": 1.6, "centre_eV": null, "lower_mark_eV": null, "upper_mark_eV": -1.2}, "Zr 4d": {"electrons_per_atom": 2.5, "centre_eV": null, "lower_mark_eV": null, "upper_mark_eV": -1.7}, "S 3p": {"electrons_per_atom": 4.9, "centre_eV": -1.93, "lower_mark_eV": -3.2, "upper_mark_eV": -0.7}}, "shares_within_0.3_eV_of_the_valence_band_top_percent": {"S 3p": 95, "Sc 3d": 2, "Zr 4d": 1, "the rest": 2}, "shares_within_0.3_eV_of_the_conduction_band_bottom_percent": {"Sc 3d": 42, "Zr 4d": 38, "S 3p": 11, "the rest": 10}, "shares_of_the_highest_filled_state_percent": {"S 3p": 99, "the rest": 1}, "shares_of_the_lowest_empty_state_percent": {"Sc 3d": 43, "Zr 4d": 37, "S 3p": 9, "the rest": 11}}, "structure": {"cell": {"a": 7.545, "c": 22.212}, "sites": [["K", "9d", 0.5, 0, 0.5], ["Sc", "9e", 0.5, 0, 0], ["Zr", "3a", 0, 0, 0], ["S", "6c", 0, 0, 0.2697], ["S", "18h", 0.1657, 0.8343, 0.0637]], "relaxed_in": "r²SCAN", "starting_structure": "a calculated one from the Alexandria database"}, "ground_state": {"method": "r²SCAN", "program": "our DFT code", "energy_above_hull_meV_per_atom": 1, "magnetic_order": "none"}, "notes_on_the_results": {"notes": ["Part of Sc 3d lies far down, among the s bands, which pull its lower mark down to −8.8 eV, and can pull its centre too, which comes out at −2.49 eV, so neither is given as a value.", "Part of Zr 4d lies far down, among the s bands, which pull its lower mark down to −9.8 eV, and can pull its centre too, which comes out at −3.13 eV, so neither is given as a value.", "The highest energy at which K 3p holds most of the states is −13.06 eV, and the next band begins 0.45 eV above that."]}, "run_times": {"this_property": ["Our DFT code, r²SCAN single point with density of states (15 atoms, 4×4×4 k-mesh, 9×9×9 k-mesh for the density of states): 17 s on 16 vCPUs (AMD EPYC)."]}}